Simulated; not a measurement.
{"material": "amorphous Si₀.₆Hf₀.₄O₁.₇₁N₀.₁₉ on Si₃Ge", "family": "amorphous insulators on silicon, germanium and other cubic channels", "design": {"channel": "Si3Ge", "host": "Si", "guest": "Hf", "share": 0.4, "nitrogen": 0.1}, "what": "one periodic stack of amorphous Si₀.₆Hf₀.₄O₁.₇₁N₀.₁₉ and Si₃Ge(001), with two interfaces", "formula": "Hf17Ge24N10O87Si90", "method": "A stack is periodic, with two abrupt interfaces on Si₃Ge(001), and has no native oxide, interlayer, hydrogen or fixed charge. The insulator has just enough extra anions to take the electrons of the faces' cut bonds. The channel is an unstrained, ordered cell of eight atoms, and not a random alloy. The insulator was melted and quenched between the faces by the learned potential PET-MAD, with every mass set to 25 u, under restraints that keep the channel whole, its back bonds free of anions, the anions apart and the film unpolarised. Then r²SCAN relaxed it for up to about eight steps at one k-point, with the channel's inner planes held, and lined up the two sides by the potentials at their atoms. The insulator's edges are medians over 6 cells of the glass alone, which PET-MAD quenched and r²SCAN relaxed. They are from PBE0 with 1/ε∞ of exact exchange, in one snapshot of PET-MAD's zero-point and 300 K vibrations. The channel's edges are HSE06's at r²SCAN's lattice, with the valence edge raised as spin–orbit coupling raises r²SCAN's. The code is our DFT code, but for the channel's lattice and spin–orbit shift and the glass's ε∞, which are VASP's.", "check_against_measurements": {"summary": "This method failed its check, against internal photoemission from one group on 12 channels and photoemission from seven groups on silicon. Between channels, a change in the insulator's conduction edge over the channel's valence edge was 0.68 eV off (root mean square), where 0.5 was allowed and predicting no change gives 0.70. A change of insulator was 0.69 eV off for electrons, against 0.64, and 0.87 for holes, against 0.92. Without silica, both were about twice as far off as predicting no change. Against internal photoemission, the conduction edges of insulators other than silica lay 0.5 eV too low on silicon, on average, and 0.5 eV too high on germanium. Barriers for holes were 0.7 eV too high on average, and Al₂O₃'s and HfO₂'s on silicon 0.9 to 2.3 eV too high. Nine of the alloy channels weren't compared, SiGe among them. The channel's gap, which the barrier for electrons subtracts, is unchecked, as are the density, the permittivity and the bonds.", "properties": {}}, "caveats": ["The potential feels no long-range field, and it sets where the ions near the interface end up, and so the interface's dipole. Melting eight pairs again in r²SCAN moved their mean barriers by up to 0.7 eV, and the standard errors leave that out.", "A stack has a gap if r²SCAN gives it over 0.3 eV at its one k-point. The others are averaged in, and the mean is unsound if they are the majority.", "By our own rule, a cell is partly crystallised if its cations' strongest Bragg peak is over half a perfect crystal's. Glassy ones have 0.15 to 0.4 of it, and some lie between.", "The hybrid's gaps of these glasses can miss those of real films by about 2 eV either way. Silica's is 9.9 eV against a measured 8.9 (Afanas'ev and Stesmans, 2000)."], "against_photoemission": "This very pair wasn't compared. In the check's Si₀.₆Hf₀.₄O₂ on Si, the insulator's conduction edge over the channel's valence edge is 0.28 eV above one group's measured value, and the barrier for holes is 1.22 eV above one group's measured value. Nitrogen moves the valence edge, and this design may miss by another amount.", "this_stack": {"electron_barrier_ev": 2.448, "hole_barrier_ev": 3.808, "r2scan_gap_at_one_k_point_ev": 0.664}, "mean_of_all_stacks": {"electron_barrier_ev": 2.358, "hole_barrier_ev": 3.893, "percent_with_a_gap": 70.0}, "partly_crystallised": false, "strongest_bragg_peak_of_the_cations": 0.228, "mean_atom_of_the_channel_faces": {"bonds_to_insulator_anions": 1.938, "bonds_to_insulator_cations": 0.062, "bonds_along_the_face": 0.0, "share_with_under_four_bonds": 0.125}, "largest_force_left_ev_angstrom": 0.093, "quench_ps": 13.8, "structure_from_learned_potential": {"lattice_angstrom": [[10.99, 0.0, 0.0], [0.0, 10.99, 0.0], [0.0, 0.0, 33.795]], "sites_fractional": [["Si", 0.987, 0.9934, 0.4097], ["Si", 0.2608, 0.2402, 0.403], ["Si", 0.9721, 0.4691, 0.4076], ["Si", 0.2692, 0.7635, 0.4101], ["Si", 0.4722, 0.9706, 0.4056], ["Si", 0.7778, 0.2684, 0.4099], ["Si", 0.4545, 0.4567, 0.4144], ["Si", 0.7779, 0.7587, 0.4003], ["Ge", 0.1164, 0.362, 0.3676], ["Si", 0.3796, 0.1155, 0.3635], ["Ge", 0.1229, 0.8704, 0.3699], ["Si", 0.3724, 0.6155, 0.3713], ["Ge", 0.6179, 0.3668, 0.3731], ["Si", 0.8755, 0.1265, 0.3672], ["Ge", 0.6215, 0.8668, 0.3666], ["Si", 0.8848, 0.616, 0.3639], ["Si", 0.9966, 0.2443, 0.3246], ["Ge", 0.2456, 0.9956, 0.3251], ["Si", 0.0011, 0.7497, 0.3253], ["Ge", 0.2454, 0.4963, 0.3273], ["Si", 0.5012, 0.2485, 0.3259], ["Ge", 0.7491, 0.9997, 0.3259], ["Si", 0.4949, 0.7393, 0.3267], ["Ge", 0.7417, 0.4961, 0.3271], ["Si", 0.1236, 0.1264, 0.2846], ["Si", 0.3764, 0.3736, 0.2846], ["Si", 0.1236, 0.6264, 0.2846], ["Si", 0.3764, 0.8736, 0.2846], ["Si", 0.6236, 0.1264, 0.2846], ["Si", 0.8764, 0.3736, 0.2846], ["Si", 0.6236, 0.6264, 0.2846], ["Si", 0.8764, 0.8736, 0.2846], ["Si", 0.9986, 0.0014, 0.2448], ["Si", 0.2514, 0.2486, 0.2448], ["Si", 0.9986, 0.5014, 0.2448], ["Si", 0.2514, 0.7486, 0.2448], ["Si", 0.4986, 0.0014, 0.2448], ["Si", 0.7514, 0.2486, 0.2448], ["Si", 0.4986, 0.5014, 0.2448], ["Si", 0.7514, 0.7486, 0.2448], ["Ge", 0.1236, 0.3736, 0.2042], ["Si", 0.3764, 0.1264, 0.2042], ["Ge", 0.1236, 0.8736, 0.2042], ["Si", 0.3764, 0.6264, 0.2042], ["Ge", 0.6236, 0.3736, 0.2042], ["Si", 0.8764, 0.1264, 0.2042], ["Ge", 0.6236, 0.8736, 0.2042], ["Si", 0.8764, 0.6264, 0.2042], ["Si", 0.9986, 0.2486, 0.1626], ["Ge", 0.2514, 0.0014, 0.1626], ["Si", 0.9986, 0.7486, 0.1626], ["Ge", 0.2514, 0.5014, 0.1626], ["Si", 0.4986, 0.2486, 0.1626], ["Ge", 0.7514, 0.0014, 0.1626], ["Si", 0.4986, 0.7486, 0.1626], ["Ge", 0.7514, 0.5014, 0.1626], ["Si", 0.1236, 0.1264, 0.122], ["Si", 0.3764, 0.3736, 0.122], ["Si", 0.1236, 0.6264, 0.122], ["Si", 0.3764, 0.8736, 0.122], ["Si", 0.6236, 0.1264, 0.122], ["Si", 0.8764, 0.3736, 0.122], ["Si", 0.6236, 0.6264, 0.122], ["Si", 0.8764, 0.8736, 0.122], ["Si", 0.9948, 0.0048, 0.0824], ["Si", 0.2507, 0.2505, 0.0803], ["Si", 0.9981, 0.5064, 0.0822], ["Si", 0.2451, 0.7536, 0.0836], ["Si", 0.5025, 0.9991, 0.0823], ["Si", 0.7517, 0.2437, 0.0816], ["Si", 0.5012, 0.499, 0.0833], ["Si", 0.7528, 0.7469, 0.0784], ["Ge", 0.1393, 0.3994, 0.0416], ["Si", 0.3808, 0.1211, 0.0412], ["Ge", 0.1184, 0.8801, 0.0428], ["Si", 0.3682, 0.6225, 0.0479], ["Ge", 0.6242, 0.3704, 0.0422], ["Si", 0.8775, 0.1242, 0.039], ["Ge", 0.6234, 0.8767, 0.0384], ["Si", 0.8845, 0.6246, 0.0365], ["Si", 0.9966, 0.2754, 0.0075], ["Ge", 0.2705, 0.9765, 0.9982], ["Si", 0.0113, 0.7615, 0.9962], ["Ge", 0.3182, 0.4769, 0.9952], ["Si", 0.5254, 0.2214, 0.0017], ["Ge", 0.7431, 0.0064, 0.9894], ["Si", 0.4655, 0.7609, 0.0072], ["Ge", 0.7838, 0.4557, 0.9994], ["O", 0.6253, 0.3182, 0.8353], ["Hf", 0.6667, 0.057, 0.4789], ["O", 0.2145, 0.5258, 0.8608], ["O", 0.5173, 0.9405, 0.6014], ["O", 0.0991, 0.5083, 0.6044], ["O", 0.527, 0.0108, 0.4478], ["Hf", 0.1048, 0.636, 0.4858], ["Si", 0.7928, 0.6738, 0.6101], ["O", 0.1596, 0.5868, 0.7833], ["O", 0.5447, 0.6697, 0.9801], ["O", 0.3574, 0.8483, 0.6509], ["O", 0.8985, 0.6198, 0.5809], ["N", 0.199, 0.0526, 0.5178], ["O", 0.4571, 0.482, 0.4625], ["O", 0.9849, 0.5493, 0.8323], ["O", 0.6802, 0.4821, 0.9591], ["Hf", 0.3904, 0.6863, 0.6746], ["O", 0.3796, 0.5605, 0.8032], ["O", 0.8145, 0.2708, 0.8829], ["Si", 0.3329, 0.3172, 0.6758], ["N", 0.8675, 0.3777, 0.4242], ["Hf", 0.5121, 0.4162, 0.805], ["O", 0.73, 0.7002, 0.9308], ["O", 0.5674, 0.6656, 0.6746], ["Si", 0.0473, 0.0541, 0.8734], ["N", 0.0066, 0.1772, 0.8426], ["O", 0.539, 0.6033, 0.9062], ["O", 0.7837, 0.5265, 0.8731], ["O", 0.9055, 0.035, 0.6441], ["O", 0.284, 0.2335, 0.7106], ["O", 0.0276, 0.9171, 0.5874], ["O", 0.4699, 0.9523, 0.8545], ["O", 0.4952, 0.7246, 0.8438], ["O", 0.1095, 0.1992, 0.9864], ["O", 0.3036, 0.7827, 0.7944], ["Hf", 0.1743, 0.9028, 0.5556], ["O", 0.9955, 0.2968, 0.6236], ["Hf", 0.8556, 0.2047, 0.6465], ["Si", 0.1292, 0.3704, 0.5222], ["O", 0.4838, 0.0176, 0.9273], ["O", 0.2256, 0.7235, 0.4547], ["Si", 0.3767, 0.9044, 0.6069], ["O", 0.7469, 0.9698, 0.9371], ["Si", 0.1222, 0.5139, 0.8229], ["O", 0.3156, 0.6624, 0.7278], ["Si", 0.6258, 0.6108, 0.9456], ["N", 0.6822, 0.2038, 0.6231], ["O", 0.2155, 0.2931, 0.9197], ["O", 0.85, 0.2482, 0.7031], ["Si", 0.6917, 0.2243, 0.8634], ["O", 0.7809, 0.9217, 0.4918], ["O", 0.8372, 0.809, 0.6228], ["O", 0.4332, 0.4392, 0.8658], ["O", 0.0402, 0.5423, 0.4432], ["O", 0.1747, 0.1555, 0.782], ["Si", 0.8439, 0.3026, 0.7467], ["O", 0.6548, 0.5808, 0.8071], ["O", 0.6153, 0.1911, 0.904], ["Hf", 0.6669, 0.6619, 0.8633], ["Hf", 0.3777, 0.6235, 0.8723], ["Hf", 0.8712, 0.8151, 0.9118], ["O", 0.7886, 0.593, 0.6511], ["N", 0.7319, 0.8305, 0.867], ["O", 0.3059, 0.5838, 0.952], ["Hf", 0.331, 0.9562, 0.8947], ["O", 0.0274, 0.045, 0.4541], ["O", 0.2305, 0.4645, 0.4991], ["Si", 0.6867, 0.5841, 0.6853], ["Si", 0.8951, 0.9374, 0.6078], ["O", 0.1124, 0.6934, 0.5474], ["Si", 0.1493, 0.1788, 0.9408], ["Hf", 0.6408, 0.9759, 0.8852], ["Si", 0.6316, 0.6388, 0.7638], ["O", 0.3688, 0.8708, 0.4168], ["O", 0.2829, 0.0195, 0.593], ["O", 0.4681, 0.1947, 0.5867], ["Hf", 0.4585, 0.8684, 0.8], ["O", 0.7306, 0.1867, 0.4472], ["Si", 0.521, 0.4206, 0.7173], ["O", 0.8817, 0.878, 0.4218], ["Hf", 0.3456, 0.1799, 0.7637], ["Si", 0.2637, 0.7272, 0.9502], ["Si", 0.8503, 0.8179, 0.4684], ["Si", 0.3833, 0.4352, 0.5019], ["Si", 0.0701, 0.236, 0.8015], ["O", 0.5321, 0.533, 0.7489], ["N", 0.022, 0.1502, 0.9143], ["O", 0.9954, 0.4052, 0.8912], ["N", 0.2971, 0.7735, 0.9035], ["Si", 0.035, 0.5832, 0.569], ["O", 0.9699, 0.7608, 0.4868], ["O", 0.2261, 0.1609, 0.4423], ["O", 0.1388, 0.3629, 0.8182], ["O", 0.3838, 0.1802, 0.8852], ["O", 0.4548, 0.2482, 0.9595], ["N", 0.3464, 0.8299, 0.9815], ["O", 0.3537, 0.3486, 0.4154], ["O", 0.3931, 0.4465, 0.6929], ["O", 0.0832, 0.2617, 0.4934], ["Hf", 0.3108, 0.1771, 0.5534], ["O", 0.4238, 0.023, 0.7713], ["O", 0.7347, 0.3684, 0.7643], ["O", 0.124, 0.724, 0.9671], ["O", 0.7974, 0.9967, 0.5776], ["O", 0.756, 0.7214, 0.4475], ["O", 0.5538, 0.415, 0.6072], ["N", 0.1793, 0.3082, 0.5657], ["O", 0.23, 0.3437, 0.643], ["O", 0.5733, 0.7726, 0.7659], ["O", 0.917, 0.8406, 0.9709], ["O", 0.1895, 0.0203, 0.8662], ["O", 0.4961, 0.3116, 0.7488], ["Si", 0.9281, 0.5349, 0.8774], ["O", 0.3251, 0.8125, 0.5726], ["O", 0.6332, 0.1295, 0.9895], ["Hf", 0.633, 0.0652, 0.5836], ["O", 0.6607, 0.6647, 0.5893], ["O", 0.7346, 0.6294, 0.7287], ["Si", 0.1227, 0.361, 0.6104], ["O", 0.6048, 0.1092, 0.5286], ["N", 0.8956, 0.353, 0.982], ["O", 0.4587, 0.2561, 0.6593], ["O", 0.3709, 0.6033, 0.6242], ["O", 0.9704, 0.9327, 0.8795], ["O", 0.0301, 0.4845, 0.5302], ["Si", 0.5444, 0.2746, 0.6203], ["Hf", 0.5033, 0.571, 0.5876], ["Hf", 0.2914, 0.3325, 0.8658], ["O", 0.3795, 0.2907, 0.5119], ["O", 0.3716, 0.29, 0.8111], ["O", 0.7063, 0.0888, 0.8453], ["Si", 0.1337, 0.1254, 0.4783], ["O", 0.9609, 0.6578, 0.9015], ["O", 0.4346, 0.5199, 0.5369], ["Si", 0.2932, 0.6472, 0.7749], ["Si", 0.9588, 0.2628, 0.8845], ["Si", 0.4806, 0.1665, 0.9205], ["O", 0.2362, 0.0485, 0.9473], ["O", 0.6388, 0.4409, 0.6886], ["O", 0.9698, 0.2803, 0.7687]]}, "structure_after_r2scan": {"lattice_angstrom": [[10.99, 0.0, 0.0], [0.0, 10.99, 0.0], [0.0, 0.0, 33.795]], "sites_fractional": [["Si", 0.9894, 0.9975, 0.4073], ["Si", 0.2654, 0.2422, 0.4005], ["Si", 0.9749, 0.4746, 0.4062], ["Si", 0.274, 0.768, 0.4091], ["Si", 0.4772, 0.9721, 0.4031], ["Si", 0.7804, 0.2734, 0.4101], ["Si", 0.4549, 0.4605, 0.4117], ["Si", 0.7801, 0.7609, 0.3995], ["Ge", 0.118, 0.364, 0.3674], ["Si", 0.3836, 0.1172, 0.362], ["Ge", 0.1257, 0.8724, 0.3696], ["Si", 0.373, 0.6185, 0.3704], ["Ge", 0.6194, 0.3682, 0.3733], ["Si", 0.8752, 0.1311, 0.3672], ["Ge", 0.6242, 0.8668, 0.3655], ["Si", 0.8865, 0.6191, 0.3631], ["Si", 0.9977, 0.2461, 0.3242], ["Ge", 0.2477, 0.9971, 0.3244], ["Si", 0.0027, 0.7518, 0.3247], ["Ge", 0.2468, 0.4973, 0.3265], ["Si", 0.5037, 0.2512, 0.3251], ["Ge", 0.752, 0.0018, 0.3255], ["Si", 0.4957, 0.7399, 0.3258], ["Ge", 0.743, 0.4973, 0.3268], ["Si", 0.1236, 0.1264, 0.2846], ["Si", 0.3764, 0.3736, 0.2846], ["Si", 0.1236, 0.6264, 0.2846], ["Si", 0.3764, 0.8736, 0.2846], ["Si", 0.6236, 0.1264, 0.2846], ["Si", 0.8764, 0.3736, 0.2846], ["Si", 0.6236, 0.6264, 0.2846], ["Si", 0.8764, 0.8736, 0.2846], ["Si", 0.9986, 0.0014, 0.2448], ["Si", 0.2514, 0.2486, 0.2448], ["Si", 0.9986, 0.5014, 0.2448], ["Si", 0.2514, 0.7486, 0.2448], ["Si", 0.4986, 0.0014, 0.2448], ["Si", 0.7514, 0.2486, 0.2448], ["Si", 0.4986, 0.5014, 0.2448], ["Si", 0.7514, 0.7486, 0.2448], ["Ge", 0.1236, 0.3736, 0.2042], ["Si", 0.3764, 0.1264, 0.2042], ["Ge", 0.1236, 0.8736, 0.2042], ["Si", 0.3764, 0.6264, 0.2042], ["Ge", 0.6236, 0.3736, 0.2042], ["Si", 0.8764, 0.1264, 0.2042], ["Ge", 0.6236, 0.8736, 0.2042], ["Si", 0.8764, 0.6264, 0.2042], ["Si", 0.9986, 0.2486, 0.1626], ["Ge", 0.2514, 0.0014, 0.1626], ["Si", 0.9986, 0.7486, 0.1626], ["Ge", 0.2514, 0.5014, 0.1626], ["Si", 0.4986, 0.2486, 0.1626], ["Ge", 0.7514, 0.0014, 0.1626], ["Si", 0.4986, 0.7486, 0.1626], ["Ge", 0.7514, 0.5014, 0.1626], ["Si", 0.1236, 0.1264, 0.122], ["Si", 0.3764, 0.3736, 0.122], ["Si", 0.1236, 0.6264, 0.122], ["Si", 0.3764, 0.8736, 0.122], ["Si", 0.6236, 0.1264, 0.122], ["Si", 0.8764, 0.3736, 0.122], ["Si", 0.6236, 0.6264, 0.122], ["Si", 0.8764, 0.8736, 0.122], ["Si", 0.9943, 0.006, 0.0828], ["Si", 0.2491, 0.2579, 0.0797], ["Si", 0.9994, 0.5072, 0.0795], ["Si", 0.2431, 0.7551, 0.0837], ["Si", 0.4999, 0.0021, 0.083], ["Si", 0.7472, 0.2473, 0.0818], ["Si", 0.499, 0.5012, 0.0837], ["Si", 0.7508, 0.7496, 0.079], ["Ge", 0.1696, 0.4325, 0.0398], ["Si", 0.3795, 0.1268, 0.0426], ["Ge", 0.1168, 0.8842, 0.0426], ["Si", 0.3552, 0.6125, 0.0482], ["Ge", 0.621, 0.3759, 0.042], ["Si", 0.8658, 0.1165, 0.0403], ["Ge", 0.6136, 0.8744, 0.0392], ["Si", 0.8819, 0.6326, 0.0364], ["Si", 0.9655, 0.2567, 0.002], ["Ge", 0.2687, 0.9859, 0.0006], ["Si", 0.0058, 0.7692, 0.9969], ["Ge", 0.3254, 0.4814, 0.9861], ["Si", 0.5225, 0.2255, 0.0034], ["Ge", 0.728, 0.0072, 0.991], ["Si", 0.4559, 0.7582, 0.0089], ["Ge", 0.778, 0.4692, 0.0018], ["O", 0.6207, 0.3353, 0.8352], ["Hf", 0.6697, 0.0621, 0.4775], ["O", 0.2094, 0.548, 0.8594], ["O", 0.5151, 0.9438, 0.5997], ["O", 0.1042, 0.5095, 0.6024], ["O", 0.5359, 0.0175, 0.4443], ["Hf", 0.109, 0.6407, 0.4841], ["Si", 0.7942, 0.6779, 0.608], ["O", 0.1439, 0.6015, 0.781], ["O", 0.5399, 0.6715, 0.9817], ["O", 0.3503, 0.8523, 0.648], ["O", 0.9007, 0.6171, 0.5805], ["N", 0.2033, 0.0579, 0.5148], ["O", 0.4597, 0.4882, 0.4601], ["O", 0.9782, 0.5652, 0.8324], ["O", 0.6835, 0.4924, 0.959], ["Hf", 0.3849, 0.6906, 0.6715], ["O", 0.3635, 0.5513, 0.7935], ["O", 0.8076, 0.2878, 0.8843], ["Si", 0.3354, 0.3197, 0.6745], ["N", 0.87, 0.3844, 0.4232], ["Hf", 0.5026, 0.4299, 0.8038], ["O", 0.7271, 0.7165, 0.9343], ["O", 0.5627, 0.6771, 0.673], ["Si", 0.037, 0.0748, 0.8752], ["N", 0.0012, 0.1989, 0.8442], ["O", 0.5373, 0.614, 0.9081], ["O", 0.7776, 0.5461, 0.8732], ["O", 0.906, 0.0406, 0.6401], ["O", 0.2874, 0.2359, 0.7096], ["O", 0.0247, 0.9269, 0.5819], ["O", 0.4603, 0.9592, 0.8552], ["O", 0.4732, 0.7236, 0.8447], ["O", 0.1046, 0.2247, 0.9887], ["O", 0.299, 0.7852, 0.7893], ["Hf", 0.1748, 0.9097, 0.5522], ["O", 0.9984, 0.2996, 0.6205], ["Hf", 0.8586, 0.2099, 0.6442], ["Si", 0.1323, 0.3741, 0.5197], ["O", 0.4773, 0.033, 0.928], ["O", 0.2315, 0.7274, 0.4539], ["Si", 0.374, 0.9083, 0.6043], ["O", 0.7369, 0.9788, 0.938], ["Si", 0.1157, 0.5322, 0.822], ["O", 0.299, 0.6659, 0.7226], ["Si", 0.6265, 0.6213, 0.9471], ["N", 0.6855, 0.2096, 0.6204], ["O", 0.2131, 0.3132, 0.921], ["O", 0.8556, 0.2552, 0.7008], ["Si", 0.6843, 0.2422, 0.8643], ["O", 0.7869, 0.9295, 0.4895], ["O", 0.8397, 0.8145, 0.6182], ["O", 0.4226, 0.4558, 0.8655], ["O", 0.0439, 0.5494, 0.4416], ["O", 0.1688, 0.1718, 0.7828], ["Si", 0.843, 0.3112, 0.7441], ["O", 0.6461, 0.5931, 0.8062], ["O", 0.6064, 0.2121, 0.9048], ["Hf", 0.6533, 0.6728, 0.8626], ["Hf", 0.3645, 0.6375, 0.8813], ["Hf", 0.8616, 0.8307, 0.9126], ["O", 0.7858, 0.6053, 0.6504], ["N", 0.7171, 0.8412, 0.8675], ["O", 0.3057, 0.6041, 0.9457], ["Hf", 0.3221, 0.9794, 0.8951], ["O", 0.0295, 0.0497, 0.4518], ["O", 0.2333, 0.469, 0.497], ["Si", 0.6824, 0.5966, 0.6842], ["Si", 0.8937, 0.9443, 0.6034], ["O", 0.1122, 0.6951, 0.5462], ["Si", 0.147, 0.1994, 0.9425], ["Hf", 0.6303, 0.9896, 0.8855], ["Si", 0.6274, 0.6514, 0.7627], ["O", 0.3735, 0.8751, 0.4166], ["O", 0.2819, 0.0244, 0.59], ["O", 0.4698, 0.2003, 0.5856], ["Hf", 0.4475, 0.8721, 0.8007], ["O", 0.7343, 0.1977, 0.4491], ["Si", 0.5195, 0.4303, 0.7166], ["O", 0.8847, 0.8825, 0.4197], ["Hf", 0.3404, 0.1887, 0.7644], ["Si", 0.2544, 0.746, 0.9509], ["Si", 0.857, 0.8248, 0.4667], ["Si", 0.386, 0.4406, 0.4991], ["Si", 0.0641, 0.2528, 0.8023], ["O", 0.5312, 0.5458, 0.7466], ["N", 0.017, 0.1727, 0.9165], ["O", 0.9884, 0.4259, 0.8924], ["N", 0.2835, 0.7998, 0.9049], ["Si", 0.0372, 0.584, 0.5674], ["O", 0.9795, 0.7718, 0.4846], ["O", 0.2303, 0.1621, 0.4396], ["O", 0.1341, 0.3805, 0.818], ["O", 0.3756, 0.194, 0.8867], ["O", 0.4492, 0.2586, 0.9618], ["N", 0.3417, 0.8367, 0.9836], ["O", 0.354, 0.3525, 0.4144], ["O", 0.3921, 0.4511, 0.6911], ["O", 0.0875, 0.2667, 0.4903], ["Hf", 0.3162, 0.1811, 0.5503], ["O", 0.4122, 0.0297, 0.7731], ["O", 0.7311, 0.3769, 0.7597], ["O", 0.1188, 0.7234, 0.9689], ["O", 0.793, 0.0027, 0.5741], ["O", 0.7638, 0.7249, 0.447], ["O", 0.5552, 0.4204, 0.6052], ["N", 0.1834, 0.3104, 0.563], ["O", 0.2329, 0.3425, 0.641], ["O", 0.568, 0.7847, 0.7666], ["O", 0.918, 0.8535, 0.9706], ["O", 0.178, 0.0395, 0.8672], ["O", 0.4908, 0.3237, 0.7489], ["Si", 0.9221, 0.5547, 0.8775], ["O", 0.3244, 0.8176, 0.5694], ["O", 0.6317, 0.1391, 0.9887], ["Hf", 0.6286, 0.0691, 0.5813], ["O", 0.6636, 0.6672, 0.5863], ["O", 0.73, 0.6449, 0.7275], ["Si", 0.1273, 0.3623, 0.6079], ["O", 0.5927, 0.1043, 0.5262], ["N", 0.9015, 0.3764, 0.9847], ["O", 0.4628, 0.2615, 0.658], ["O", 0.3724, 0.6065, 0.6212], ["O", 0.9555, 0.9565, 0.8811], ["O", 0.0318, 0.4854, 0.5286], ["Si", 0.5476, 0.2806, 0.619], ["Hf", 0.5052, 0.5752, 0.585], ["Hf", 0.2857, 0.3464, 0.8649], ["O", 0.3822, 0.2959, 0.5094], ["O", 0.3687, 0.2957, 0.8124], ["O", 0.698, 0.1053, 0.8468], ["Si", 0.1367, 0.1299, 0.4752], ["O", 0.9564, 0.678, 0.9009], ["O", 0.4373, 0.5239, 0.5345], ["Si", 0.281, 0.6498, 0.77], ["Si", 0.952, 0.2838, 0.8859], ["Si", 0.4742, 0.1821, 0.9218], ["O", 0.2302, 0.0683, 0.949], ["O", 0.6354, 0.453, 0.6871], ["O", 0.9648, 0.2939, 0.7688]]}, "definitions": "The barrier for holes is the channel's valence edge less the insulator's, and that for electrons is the insulator's conduction edge less the channel's. By our own rule, the glass's valence edge passes over one filled level for every 20 anions, which in oxides usually puts it 0.2 to 0.7 eV under the highest, and with nitrogen can put it further. Its conduction edge passes over up to as many empty levels that are spread over fewer than ten atoms.", "run_times": ["r²SCAN and HSE06 on the channel's crystal in our DFT code (8 atoms): 120 s on 16 vCPUs (Intel Xeon).", "melt, quench and vibrations of the glass with PET-MAD, 6 runs (110 atoms): 2,284 to 2,902 s each on 4 vCPUs (AMD EPYC).", "r²SCAN relaxation of the glass in our DFT code, 6 runs (110 atoms): 137 to 365 s each on 16 vCPUs (AMD EPYC, Intel Xeon).", "levels of the glass in our DFT code, once with HSE06 and twice with dielectric-dependent PBE0, 6 runs (110 atoms): 372 to 637 s each on 16 vCPUs (AMD EPYC, Intel Xeon).", "melt and quench of the insulator on the channel with PET-MAD, 10 runs (228 atoms): 1,138 to 1,678 s each on 16 vCPUs (AMD EPYC).", "r²SCAN relaxation of the stack in our DFT code, 10 runs (228 atoms): 170 to 402 s each on 16 vCPUs (AMD EPYC, Intel Xeon)."]}